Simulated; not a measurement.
{"formula": "WOF4", "space_group": "I4", "property": "point defect", "of": {"defect": "W vacancy"}, "method": {"name": "r²SCAN+rVV10 supercell at one k-point, searched from several starting structures in PBEsol, corrected for its size, and set against HSE06's band edges", "program": "VASP 6.6.1, with our DFT code for the band edges and the permittivity, and pydefect 0.10.1 for the correction"}, "notes": ["Charges from +4 to −6 were calculated, in a supercell of 60 atoms whose images lie 9.8 Å apart. There, at one mean-value k-point, away from Γ, VASP relaxed 78 defect structures with PBEsol, and then, with r²SCAN+rVV10, the best at each charge that the defect held. A relaxation stops, often at its first step in the second functional, once it is predicted to gain under 4 meV more in the first or 8 meV in the second, and that gain is counted. One that runs out of steps may have up to 50 meV left. The size correction (after Kumagai and Oba) uses a static permittivity of 4.0 to 5.6 by axis.", "Each charge's spin was chosen at a k-point that splits degenerate levels, and in PBEsol unless another came close there, so a higher one may be the true one. Only the nearest neighbours are listed, so longer bonds may be left out.", "The remaining notes are on the crystal's structure and ground state.", "In a wide-gap oxide of Ti, V, Nb, Ta, Mo or W, the gap in r²SCAN+rVV10 is typically 0 to 15% below the measured edge of absorption, by our tests.", "With spin–orbit coupling a gap in r²SCAN+rVV10 is usually too narrow, so it needn't be nearer the real one than the gap without."], "caution": "Some of these results are doubtful; see the notes after them.", "values": {"stable_charges": null, "transition_levels": null}, "structure": {"cell": {"a": 6.317, "c": 3.955}, "sites": [["W", "2a", 0, 0, 0], ["O", "2a", 0, 0, 0.4346], ["F", "8c", 0.0857, 0.2746, 0.9186]], "relaxed_in": "r²SCAN+rVV10", "starting_structure": "a calculated one from the Materials Project"}, "ground_state": {"method": "r²SCAN+rVV10", "program": "our DFT code", "energy_above_hull_meV_per_atom": 0, "magnetic_order": "none"}, "notes_on_the_results": {"notes": ["The band edges are HSE06's, by our DFT code, 6.3 eV apart. Aligned by the mean electrostatic potential, HSE06's valence-band top lies 0.89 eV below r²SCAN+rVV10's, and its conduction-band bottom 0.50 eV above r²SCAN+rVV10's, whose gap is 4.89 eV with the supercell's settings. These values leave out spin–orbit coupling, which narrows the ground state's gap by 0.13 eV. Unless it is said below, a deep level stays put while those edges move, so its depth changes by that edge's shift.", "The defect's levels aren't settled, since at a charge of +1, −2 and −4 a run didn't finish or didn't settle, and at a charge of +3, −5 and −6 the whole cell rearranged. Started from the same rearrangement, the perfect supercell gains nothing that matters in PBEsol, so the rearrangement is the defect's own, and reaches too far for this cell.", "The study goes on without counting those runs of the defect, so none of the numbers below is settled. That leaves no calculated state at a charge of +1, −5 and −6, though one there may be stable. It may lie far lower, so any formation energy below may be far too high, and any charge beyond those that were calculated is a guess. The perfect crystal itself may gain by the distortion that one of the defect's states sets off. As the Fermi level rises through the gap, the defect's charge goes from +3 to +2, then 0, then −1, then −3, then −4. (+3/+2) lies 0.60 eV above the valence-band top and 5.67 eV below the conduction-band bottom. (+2/0) isn't settled: at a charge of +1, a state that holds its electron may be missing. Whatever that state's energy, the charges +2 and 0 cross 2.00 eV above the valence-band top and 4.28 eV below the conduction-band bottom. The charge of 0 may not be stable at all, since the state at a charge of +1 may lie lower. (0/−1) lies 3.13 eV above the valence-band top and 3.15 eV below the conduction-band bottom. (−1/−3) lies 3.72 eV above the valence-band top and 2.56 eV below the conduction-band bottom. It takes more than one electron at once (negative U), and there the charge −2 lies 0.41 eV higher. (−3/−4) lies 5.72 eV above the valence-band top and 0.56 eV below the conduction-band bottom.", "At a charge of −4, one F atom nearby moves 2.8 Å, into the empty site, and then has 1 O at 1.44 Å. At a charge of −3, with one unpaired electron and 76% of the atoms' spin on one O, one F atom nearby moves 2.4 Å, into the empty site, and then has 1 O at 1.35 Å. At a charge of −1, with one unpaired electron and 80% of the atoms' spin on one F, one F atom nearby moves 2.9 Å, and then has 1 W at 1.91 Å and 1 F at 2.31 Å, while one other F atom moves 1.5 Å, and 3 atoms have between them formed 2 F–O bonds of 1.41 Å. At a charge of 0, one F atom nearby moves 2.6 Å, and then has 1 W at 1.89 Å, while 2 other F atoms move 1.5 to 1.6 Å, and 5 atoms have between them formed 3 F–O bonds of 1.41 Å. At a charge of +2, with two unpaired electrons and 76% of the atoms' spin on two O, one F atom nearby moves 1.7 Å, and then has 1 O at 1.35 Å, while one other F atom moves 1.7 Å, and 6 atoms have between them formed 2 F–O bonds of 1.34 Å and 1 F–F bond of 1.41 Å.", "Formation energy, not settled: 11.49 eV with the Fermi level in mid-gap (6.89 eV at the valence-band top and 2.66 eV at the conduction-band bottom), under the conditions of growth that favour the defect most, with a chemical potential, counted from the element at 0 K, of −6.67 eV for W, in equilibrium with O₂ gas at 1000 K and 1 bar and solid WF₆ from the Materials Project. Under the conditions that favour it least, it costs 6.67 eV more.", "At a charge of 0 the defect can capture an electron from the conduction-band bottom, which frees 3.15 eV. Its luminescence isn't settled, since its levels aren't, so these numbers are only for information. The atoms then move, by 8.2 amu^½ Å in mass-weighted distance, and give 2.01 eV to phonons, so the emission peaks at 1.14 eV. Of that relaxation, 0.22 eV is the correction for the cell's size, mostly for the ions' polarisation beyond it. The motion and its forces are only those within the cell. By the forces that set off that motion, the phonons' mean energy is 37 meV, and so the Huang–Rhys factor is 55. That makes the band 0.64 eV wide at half its height in the cold, and 0.82 eV at 300 K. The two states' parabolas cross 0.16 eV up, which is the classical barrier to capture without light. Any error in HSE06's gap passes into these energies.", "At a charge of +4, +3, −2, −4, −5 and −6 at least one starting structure didn't settle, or rearranged the whole cell, and is left out. At a charge of −4 or above, the vacancy's holes can bond the anions around it in many ways. So further starting structures brought those anions together, or moved one towards the empty site. The most promising new structures, if any, were also relaxed in r²SCAN+rVV10, and count where it finds them clearly lower. A still lower one isn't ruled out.", "These further numbers aren't settled. States at a charge of +3, −5 and −6 aren't counted, since the whole cell rearranged. If they are counted, then by r²SCAN+rVV10's own states, at +4, +3, +2, 0, −1, −2, −3, −4, −5 and −6, (+3/+2) lies 1.34 eV above the valence-band top, (−3/−6) lies 0.84 eV below the conduction-band bottom and the uncounted state at a charge of −5 misses being stable by 0.77 eV."], "on_the_method": {"known_error": "This sort of defect wasn't checked systematically, but donors' levels deeper than 0.1 eV were 0.4 eV from measured ones on average, and anion vacancies' 0.6 eV; formation energies were 0.5 eV off for Schottky and Frenkel pairs, nearly all in halides, and a like calculation of neutral oxygen vacancies was 0.8 eV off."}}, "run_times": {"this_property": ["Our DFT code, r²SCAN single point, 2 runs (6 atoms): 5 s (108 k-points) and 9 s (500 k-points) on 4 vCPUs (AMD EPYC).", "Our DFT code, r²SCAN single point with band energies, 3 runs (6 atoms, 108 k-points): from 6 s (bands at 59 k-points) to 10 s (bands at 113 k-points) on 4 vCPUs (AMD EPYC), summing to 22 s.", "Our DFT code, HSE06 single point with band energies (6 atoms, 81 k-points, bands at 5 k-points): 18 s on 16 vCPUs (AMD EPYC).", "Our DFT code, r²SCAN single point with band energies (6 atoms, 360 k-points, bands at 4 k-points): 7 s on 4 vCPUs (AMD EPYC).", "Our DFT code, r²SCAN DFPT Γ-point phonons, permittivity and Born charges with their ground state (6 atoms, 108 k-points, further k-points of its own for the field's response): 46 s on 4 vCPUs (Intel Xeon Platinum 8223CL).", "pydefect, finite-size charge corrections, 87 runs: 1 to 5 s each on 4 vCPUs, summing to 3.0 min.", "Its runs, timed or not, include those on the perfect crystal, and any on an element, but not those behind its hull of competing phases."]}}